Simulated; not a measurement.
{"formula": "MnSnF6", "space_group": "Fm-3m", "property": "magnetocrystalline anisotropy and orbital moments", "method": {"name": "r²SCAN with spin–orbit coupling, in the projected form, by second variation", "program": "dft", "known_error": "On insulators with first-row d³ or high-spin d⁵ ions in our tests, it missed the measured anisotropy by up to 0.35 meV per magnetic atom. On eight of those in the DFT code, second variation missed by up to 0.13 meV, which was half of that crystal's measured value, and gave the wrong sign for one with a tiny anisotropy. r²SCAN has no unique form for spins that can tilt. On 60 random magnets with small cells, in the DFT code but with older PAW data and coarser k-meshes, the spin–orbit part in its multicollinear form, which we trust less, differed from the projected form's by a median of 21%, and had the other sign for 6. In the projected form, second variation came within 10% of self-consistent runs for 56 of the 58 of those that had both."}, "notes": ["Spin–orbit coupling is added to the collinear state by second variation. In r²SCAN the spin moments within atomic spheres are Mn ±4.25 μB. This calculation leaves out the U, so its moments and gap differ from the ground state's. Without spin–orbit coupling, and on a rough k-mesh, the gap is about 2.3 eV.", "The anisotropy is for 0 K, and includes the dipolar energy.", "The remaining notes are on the crystal's structure and ground state.", "In our tests on five chlorides and bromides, the gap in r²SCAN with a U was up to 1.5 eV too narrow. We have tested no fluoride, whose gap may be several eV too narrow.", "r²SCAN+U can choose the wrong magnetic order, or give one to a crystal that really has none."], "caution": "Some of these results are doubtful; see the notes after them.", "structure": {"cell": {"a": 8.143}, "sites": [["Mn", "4a", 0, 0, 0], ["Sn", "4b", 0.5, 0.5, 0.5], ["F", "24e", 0.258, 0, 0]], "relaxed_in": "r²SCAN+U (U = 1.7 eV on Mn)", "starting_structure": "a calculated one from the Alexandria database"}, "values": {"anisotropy_constant_MJ_per_m3": -0.044, "anisotropy_energy_meV_per_magnetic_atom": -0.037, "easy_plane_at_right_angles_to": "c", "direction_is_clear_of_the_known_error": false}, "ground_state": {"method": "r²SCAN+U", "program": "dft", "energy_above_hull_meV_per_atom": 11, "magnetic_order": "antiferromagnetic"}, "notes_on_the_results": {"notes": ["In the calculated order, spins are opposed in 2/3 of the Mn–Mn pairs at 5.76 Å and in none at 8.14 Å. The real crystal's pattern can be another.", "The spins come out lying in the plane at right angles to c. Along c they cost 0.0368 meV per magnetic atom more, so K = −0.044 MJ/m³. K is less than semilocal functionals usually miss by in an insulator, so which direction is easier isn't settled. The order has less symmetry than the crystal, and this is for the domain whose spins are reversed by the shortest step along [011] and kept by that along [110].", "In meV per magnetic atom, the energy along a less that along c is made of −0.0039 from spin–orbit coupling in second variation and −0.0329 from the dipolar fields between the atoms (without a sample's shape). Half the change in each element's spin–orbit energy is Mn −0.0031, Sn −0.0012, F +0.0003. That splits what two elements cause together equally between them, and would add up to the first part if second order were exact.", "Orbital moments projected on orthogonalised (Löwdin) atomic orbitals are all under 0.002 μB.", "The dipolar part is summed over the spin density of the run without spin–orbit coupling. It leaves out each atom's field on itself, taking an atom to be all the points that lie nearest to it. With touching spheres as the atoms, it would be −0.0330 meV per magnetic atom, in place of −0.0329.", "In its projected form, r²SCAN sees the spin density only along the direction that is being tested, so a tilt of the spins away from that direction has no exchange field.", "The finest k-mesh has 256 points, with a smearing of 0.05 eV. The directions are compared by their free energies at that smearing. The PAW data and the cutoff, of 627 eV, are the defaults of the DFT code.", "The remaining notes are on the crystal's structure and ground state.", "The crystal lies 11 meV per atom above another structure of this formula, one from the Materials Project in space group R-3."]}, "run_times": {"this_property": ["r²SCAN single point (16 atoms, 32 k-points, spin-polarised): 10 s on 4 vCPUs (Intel Xeon).", "NumPy and SciPy, dipolar sum over the spin density: 9 s on 4 vCPUs (Intel Xeon).", "r²SCAN single point with force-theorem magnetic anisotropy, continued from the converged state, 2 runs (16 atoms, 32 k-points, spin-polarised): 34 s and 75 s (256-point k-mesh for the non-self-consistent bands) on 4 vCPUs (Intel Xeon).", "Together these used 8.5 vCPU-minutes."]}}